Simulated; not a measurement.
{"formula": "LaPd10Cu2", "space_group": "Fmmm", "property": "Bader charges", "method": {"name": "r²SCAN, with Bader's analysis of the density", "program": "our DFT code", "known_error": "In our tests on over 100 crystals, our DFT code's and VASP's mean charges of an element differed by 0.01 e in the median, and by about 0.3 e at most, in perchlorates, where our DFT code's match a calculation with all the electrons."}, "notes": ["Sites are numbered by element in the order of the structure's list, and are given only where an element's atoms differ by 0.05 e or more.", "A Bader charge is not an oxidation state: in a salt it's usually smaller, and in an alloy it also counts how the atoms share the space.", "Our own script averages the atoms' charges, and gives any maximum of the density on a bond between two like atoms of a non-metal or metalloid to those atoms.", "Electrons between the atoms, as in an electride, count as an atom's unless the density has a maximum there."], "values": {"mean_charges_e": {"La": 1.71, "Pd": -0.2, "Cu": 0.16}, "charges_of_unlike_sites_e": {"Pd1": -0.16, "Pd2": -0.27, "Pd3": -0.16}, "mean_basin_volumes_Å3": {"La": 19.8, "Pd": 16.4, "Cu": 11.5}}, "structure": {"cell": {"a": 5.143, "b": 12.64, "c": 12.747}, "sites": [["La", "4a", 0, 0, 0], ["Pd", "8e", 0.25, 0.25, 0], ["Pd", "16m", 0, 0.1073, 0.3868], ["Pd", "16m", 0, 0.1702, 0.1791], ["Cu", "8d", 0.25, 0, 0.25]], "relaxed_in": "r²SCAN", "starting_structure": "a calculated one from the Alexandria database"}, "ground_state": {"method": "r²SCAN", "program": "our DFT code", "energy_above_hull_meV_per_atom": 18, "magnetic_order": "none"}, "run_times": {"this_property": ["Our DFT code, r²SCAN single point with Bader charges (13 atoms, 500 k-points): 23 s on 16 vCPUs (AMD EPYC)."]}}